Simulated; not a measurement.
{"formula": "SrMg2Sb2", "space_group": "P-3m1", "property": "point defect", "of": {"defect": "Li on Sr's site"}, "method": {"name": "HSE06 supercell at one k-point, with the atoms held where r²SCAN+rVV10 left them after a search in PBEsol, and corrected for its size", "program": "VASP 6.6.1, with our DFT code for the band gap and the permittivities, and pydefect 0.10.1 for the correction"}, "notes": ["Charges from +1 to −1 were calculated, in a supercell of 50 atoms whose images lie 11.3 Å apart. There, at one mean-value k-point, away from Γ, VASP relaxed eight defect structures with PBEsol, and then, with r²SCAN+rVV10, the best at each charge that the defect held. A relaxation stops, often at its first step in the second functional, once it is predicted to gain under 4 meV more in the first or 8 meV in the second, and that gain is counted. One that runs out of steps may have up to 50 meV left. The size correction (after Kumagai and Oba) uses a static permittivity of 13.2 to 14.6 by axis.", "Only the nearest neighbours are listed, so longer bonds may be left out.", "A shallow level's depth isn't the hybrid's own, since the model takes its mass and permittivity from the study in r²SCAN.", "The remaining notes are on the crystal's structure and ground state.", "The gap in r²SCAN+rVV10 is typically 20 to 30% too narrow, by our tests.", "With spin–orbit coupling a gap in r²SCAN+rVV10 is usually too narrow, so it needn't be nearer the real one than the gap without."], "caution": "Some of these results are doubtful; see the notes after them.", "structure": {"cell": {"a": 4.708, "c": 7.821}, "sites": [["Sr", "1a", 0, 0, 0], ["Mg", "2d", "1/3", "2/3", 0.3723], ["Sb", "2d", "1/3", "2/3", 0.7429]], "relaxed_in": "r²SCAN+rVV10", "starting_structure": "a measured one from the Crystallography Open Database"}, "values": {"host_band_gap_eV": 1.5, "stable_charges": [0, -1], "transition_levels": [{"charges": "0/-1", "above_valence_band_eV": 0.04, "below_conduction_band_eV": 1.47, "kind": "shallow acceptor"}]}, "ground_state": {"method": "r²SCAN+rVV10", "program": "our DFT code", "energy_above_hull_meV_per_atom": 0, "magnetic_order": "none"}, "notes_on_the_results": {"notes": ["VASP then ran HSE06 on two of the defect's structures and on the perfect cell, with the atoms held. Those are the states that were stable in r²SCAN or might become so, and the hybrid hasn't tested any other charge. The valence-band top is the perfect cell's highest level, moved by r²SCAN's step from its k-point to the true top, and the gap of 1.5 eV is HSE06's by our DFT code. These values leave out spin–orbit coupling, which narrows the ground state's gap by 0.21 eV.", "As the Fermi level rises through the gap, the defect's charge goes from 0 to −1. (0/−1) is shallow: no deeper state of its hole was found, and a hydrogen-like model with a calculated band mass of 0.47 free-electron masses binds it by roughly 0.035 eV. No positive state was found to be stable in the gap.", "Counting from the valence-band top, the study from r²SCAN+rVV10's energies, in the same gap, has (0/−1) shallow, about 0.035 eV from the valence-band top by a hydrogen-like model.", "At a charge of −1, it has 6 Sb at 3.31 to 3.36 Å and 6 Mg at 3.92 to 3.96 Å, where Sr had 6 Sb at 3.38 Å and 6 Mg at 3.98 Å.", "In HSE06 some of the charge is in a band at a charge of 0, so that state is left out.", "These further numbers aren't settled. A state at a charge of 0 isn't counted, since some of the charge is in a band. If it is counted, then by HSE06's own states, at 0 and −1, (0/−1) lies 0.08 eV above the valence-band top. The energy of so spread a hole depends on the cell. At its one k-point, the perfect crystal's highest filled level lies 0.16 eV below the valence-band top, and the hole gains up to 0.09 eV by exchange with itself."], "on_the_method": {"known_error": "Only two deep acceptors' levels were checked, which were 0.06 and 0.13 eV deeper than measured."}}, "run_times": {"this_property": ["Our DFT code, r²SCAN single point, 2 runs (5 atoms): 5 s (75 k-points) and 7 s (288 k-points) on 4 vCPUs (AMD EPYC).", "Our DFT code, r²SCAN single point with band energies, 2 runs (5 atoms, 75 k-points): 6 s (bands at 22 k-points) and 9 s (bands at 68 k-points) on 4 vCPUs (AMD EPYC).", "Our DFT code, HSE06 single point with band energies (5 atoms, 144 k-points, bands at 1 k-point): 16 s on 16 vCPUs (AMD EPYC).", "Our DFT code, r²SCAN single point with band energies (5 atoms, 144 k-points, bands at 4 k-points): 3 s on 4 vCPUs (AMD EPYC).", "Our DFT code, r²SCAN DFPT Γ-point phonons, permittivity and Born charges with their ground state (5 atoms, 144 k-points, 405-point k-mesh for the density and further k-points of its own for the field's response): 48 s on 16 vCPUs (Intel Xeon).", "pydefect, finite-size charge corrections, 8 runs: 2 to 3 s each on 4 vCPUs (AMD EPYC), summing to 18 s.", "Its runs, timed or not, include those on the perfect crystal, and the semilocal search for the defect's structures."]}}